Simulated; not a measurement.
{"series": "H₂S splitting across In–O in amorphous films", "what_changes": "the film", "about": "These values are gathered from the members' own records, and the series may have further members that aren't given here. A pair of members is compared in the methods that have both. The methods disagree on it if two put it in opposite orders, each by more than any stated margin, and it's otherwise too close to tell if one is within that margin. Signs are counted likewise. A percentage is null where the mean size is within the margin. Agreement between methods doesn't show that they're right.", "quantities": [{"quantity": "the lowest energy of reaction, in eV", "methods_and_checks": ["Plane-wave PAW DFT in VASP 6.6.1, at Γ, in periodic amorphous cells with no surface, which a learned potential quenched or annealed and DFT relaxed. The learned potential PET-MAD searched the bonds, and r²SCAN+rVV10 repeated a few. The other methods are single points at its structures. A molecule H–Y splits across a bond M–X, to give M–Y and X–H. It reacts, with no second one to help it, and energies have no zero-point term. A top is a path's highest saddle, and its barrier counts from the lowest minimum found before it, inside the film. A lowest value is among the few bonds that DFT repeated, and a typical one is a mean over about three near the potential's median. Energies over the free gas include the strain of making room in a cell of fixed volume, which a surface would spare, and which can outweigh the bonds' own energies in a dense film or for a large molecule. At a metal, Y usually ends among several cations, of which M is only one and needn't be the nearest, so a film's different bonds can give much the same products. In a silicate X may have no second Si, so that the reaction there cuts no bridge between two Si. These reactions missed our thin check against measurements: the lowest energies of reaction were about 1.1 eV (530%) too low, the measured ones lay between our lowest and typical ones, and one of three orders was wrong. In small molecules all four functionals put such tops about 0.2 eV (15%) under CCSD(T)'s, so their agreement doesn't bound the error. A typical value is also unsure by about 0.2 eV (11 to 27%), from the choice of bonds. In films with a metal, a harder search moved values by up to 0.4 eV (about half their size), and a large molecule's typical ones by far more."], "members": [{"member": "amorphous InGaZnO₄", "note": "M and X stay bonded.", "r²SCAN+rVV10": -0.43, "r²SCAN": 0.03, "rev-vdW-DF2": -0.05, "PBE0-D3(BJ)": -0.6}, {"member": "amorphous In₂O₃", "note": "With the gas taken from the path's start, the film relaxes to a form 0.17 eV over its first, so energies over the bare film may be too high by as much.", "r²SCAN+rVV10": 0.82, "r²SCAN": 1.3, "rev-vdW-DF2": 1.13, "PBE0-D3(BJ)": 0.58}], "agreement": {"margin": 0.1, "all methods": {"on_each_member's_sign": {"agree": 1, "disagree": 0, "too_close_to_tell": 1}, "on_each_pair's_order": {"agree": 1, "disagree": 0}}, "r²SCAN against r²SCAN+rVV10": {"on_each_member's_sign": {"agree": 1, "disagree": 0, "too_close_to_tell": 1}, "on_each_pair's_order": {"agree": 1, "disagree": 0}, "mean_difference": 0.47, "mean_absolute_difference_as_percent_of_the_mean_size": 75.2, "mean_absolute_difference_in_changes_between_members_as_percent_of_their_mean_size": 1.6}, "rev-vdW-DF2 against r²SCAN+rVV10": {"on_each_member's_sign": {"agree": 1, "disagree": 0, "too_close_to_tell": 1}, "on_each_pair's_order": {"agree": 1, "disagree": 0}, "mean_difference": 0.345, "mean_absolute_difference_as_percent_of_the_mean_size": 55.2, "mean_absolute_difference_in_changes_between_members_as_percent_of_their_mean_size": 5.6}, "PBE0-D3(BJ) against r²SCAN+rVV10": {"on_each_member's_sign": {"agree": 2, "disagree": 0}, "on_each_pair's_order": {"agree": 1, "disagree": 0}, "mean_difference": -0.205, "mean_absolute_difference_as_percent_of_the_mean_size": 32.8, "mean_absolute_difference_in_changes_between_members_as_percent_of_their_mean_size": 5.6}}}, {"quantity": "a typical energy of reaction, in eV", "methods_and_checks": ["Plane-wave PAW DFT in VASP 6.6.1, at Γ, in periodic amorphous cells with no surface, which a learned potential quenched or annealed and DFT relaxed. The learned potential PET-MAD searched the bonds, and r²SCAN+rVV10 repeated a few. The other methods are single points at its structures. A molecule H–Y splits across a bond M–X, to give M–Y and X–H. It reacts, with no second one to help it, and energies have no zero-point term. A top is a path's highest saddle, and its barrier counts from the lowest minimum found before it, inside the film. A lowest value is among the few bonds that DFT repeated, and a typical one is a mean over about three near the potential's median. Energies over the free gas include the strain of making room in a cell of fixed volume, which a surface would spare, and which can outweigh the bonds' own energies in a dense film or for a large molecule. At a metal, Y usually ends among several cations, of which M is only one and needn't be the nearest, so a film's different bonds can give much the same products. In a silicate X may have no second Si, so that the reaction there cuts no bridge between two Si. These reactions missed our thin check against measurements: the lowest energies of reaction were about 1.1 eV (530%) too low, the measured ones lay between our lowest and typical ones, and one of three orders was wrong. In small molecules all four functionals put such tops about 0.2 eV (15%) under CCSD(T)'s, so their agreement doesn't bound the error. A typical value is also unsure by about 0.2 eV (11 to 27%), from the choice of bonds. In films with a metal, a harder search moved values by up to 0.4 eV (about half their size), and a large molecule's typical ones by far more."], "members": [{"member": "amorphous InGaZnO₄", "note": "It's over 3 bonds. The potential found a path of this reaction's own at only 6 of 24 random bonds. M and X stay bonded at 2 of them.", "r²SCAN+rVV10": 2.07, "r²SCAN": 2.54, "rev-vdW-DF2": 2.37, "PBE0-D3(BJ)": 1.88}, {"member": "amorphous In₂O₃", "note": "It's over 3 bonds. The potential found a path of this reaction's own at only 6 of 24 random bonds. M and X stay bonded at 1 of them. A doubt at one of them: With the gas taken from the path's start, the film relaxes to a form 0.51 eV over its first, so energies over the bare film may be too high by as much, and the barrier off by as much.", "r²SCAN+rVV10": 2.24, "r²SCAN": 2.7, "rev-vdW-DF2": 2.55, "PBE0-D3(BJ)": 1.91}], "agreement": {"margin": 0.1, "all methods": {"on_each_member's_sign": {"agree": 2, "disagree": 0}, "on_each_pair's_order": {"agree": 0, "disagree": 0, "too_close_to_tell": 1}}, "r²SCAN against r²SCAN+rVV10": {"on_each_member's_sign": {"agree": 2, "disagree": 0}, "on_each_pair's_order": {"agree": 1, "disagree": 0}, "mean_difference": 0.465, "mean_absolute_difference_as_percent_of_the_mean_size": 21.6, "mean_absolute_difference_in_changes_between_members_as_percent_of_their_mean_size": 5.9}, "rev-vdW-DF2 against r²SCAN+rVV10": {"on_each_member's_sign": {"agree": 2, "disagree": 0}, "on_each_pair's_order": {"agree": 1, "disagree": 0}, "mean_difference": 0.305, "mean_absolute_difference_as_percent_of_the_mean_size": 14.2, "mean_absolute_difference_in_changes_between_members_as_percent_of_their_mean_size": 5.9}, "PBE0-D3(BJ) against r²SCAN+rVV10": {"on_each_member's_sign": {"agree": 2, "disagree": 0}, "on_each_pair's_order": {"agree": 0, "disagree": 0, "too_close_to_tell": 1}, "mean_difference": -0.26, "mean_absolute_difference_as_percent_of_the_mean_size": 12.1, "mean_absolute_difference_in_changes_between_members_as_percent_of_their_mean_size": 82.4}}}]}